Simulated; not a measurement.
{"material": "amorphous Ca₀.₉Al₀.₁O₁.₀₅ on GaN", "family": "amorphous insulators on GaN and silicon carbide", "design": {"channel": "GaN", "host": "Ca", "guest": "Al", "share": 0.1, "nitrogen": 0}, "what": "one periodic stack of amorphous Ca₀.₉Al₀.₁O₁.₀₅ and GaN(0001), with two interfaces", "formula": "Al6Ca52Ga120H18N120O70", "method": "Quenched from the melt with the learned potential PET-MAD, and partly relaxed in r²SCAN with the channel's inner planes held. The barriers use this stack's line-up, HSE06 edges for the channel, and dielectric-dependent PBE0 edges for the vibrating glass. The channel is two mirrored halves, whose backs are capped with hydrogen and face each other across a gap.", "check_against_measurements": {"summary": "Barriers for holes were compared with 18 photoemission values from three groups, mostly of simple oxides on GaN. A change of insulator within one group's values was 0.63 eV off, against 1.03 eV for predicting no change, but among the metal oxides alone it was hardly better than predicting no change. Barriers for electrons failed the same check (1.6 eV off, no better than no change), and oxynitrides, the interface's own dipole and the other properties are unchecked.", "properties": {"barrier for holes": {"bar": "missed, with an error in a change of 0.63 eV, where 0.5 was allowed and predicting no change gives 1.03", "least_change_taken_as_resolved": "0.65 eV"}}, "failed": {"barrier for electrons": "an error in a change of 1.63 eV, against a bar of 0.50 and 1.60 for predicting no change"}}, "known_limit": "Against 12 measured cases on GaN and SiC, ten of this method's conduction edges were within about 0.8 eV, as often high as low. MgO's was about 3 eV too low, and that of an oxide of Al and Ti 1.5 eV too high. So a change in the barrier for electrons between insulators was no better than predicting none.", "caveats": ["By our own rule, a cell is partly crystallised if its cations' strongest Bragg peak is over half a perfect crystal's. Glassy ones have 0.15 to 0.4 of it, and some lie between.", "The hybrid's gaps of these glasses can miss those of real films by about 2 eV either way. Silica's is 9.9 eV against a measured 8.9 (Afanas'ev and Stesmans, 2000), and MgO's barriers on GaN are 2.3 eV for holes and 0.1 for electrons, against a measured 1.2 and 2.8 (Supardan and colleagues, 2019)."], "quench_ps": 13.8, "partly_crystallised": false, "strongest_bragg_peak_of_the_cations": 0.406, "barriers_ev": {"electrons": 1.404, "holes": 0.74}, "r2scan_gap_at_one_k_point_ev": 1.693, "largest_force_left_ev_angstrom": 0.044, "structure_from_learned_potential": {"lattice_angstrom": [[9.567, 5.524, 0.0], [-9.567, 5.524, 0.0], [0.0, 0.0, 53.516]], "sites_fractional": [["Ga", 0.0082, 0.5155, 0.5263], ["Ga", 0.1678, 0.8331, 0.5177], ["Ga", 0.0104, 0.9948, 0.5265], ["Ga", 0.1548, 0.3238, 0.5262], ["Ga", 0.3477, 0.6635, 0.5252], ["Ga", 0.342, 0.1804, 0.5261], ["Ga", 0.501, 0.4989, 0.5172], ["Ga", 0.6751, 0.8484, 0.5261], ["Ga", 0.4894, 0.9923, 0.5254], ["Ga", 0.6799, 0.3302, 0.5268], ["Ga", 0.8204, 0.6568, 0.5275], ["Ga", 0.8342, 0.1657, 0.5178], ["N", 0.1815, 0.6707, 0.512], ["N", 0.3314, 0.0076, 0.5119], ["N", 0.1692, 0.1663, 0.5131], ["N", 0.3263, 0.488, 0.5118], ["N", 0.5041, 0.8352, 0.5124], ["N", 0.5146, 0.3368, 0.512], ["N", 0.6656, 0.6743, 0.5126], ["N", 0.8476, 0.004, 0.5118], ["N", 0.661, 0.1572, 0.5121], ["N", 0.8361, 0.5016, 0.5133], ["N", 0.9925, 0.821, 0.5125], ["N", 0.9981, 0.3413, 0.5124], ["Ga", 0.1683, 0.6653, 0.4753], ["Ga", 0.3348, 0.0028, 0.4753], ["Ga", 0.1669, 0.1665, 0.4767], ["Ga", 0.3304, 0.4983, 0.4752], ["Ga", 0.5007, 0.8337, 0.4762], ["Ga", 0.5018, 0.3315, 0.4753], ["Ga", 0.669, 0.6699, 0.4756], ["Ga", 0.8352, 0.9987, 0.4753], ["Ga", 0.6642, 0.1657, 0.4754], ["Ga", 0.8335, 0.5004, 0.4768], ["Ga", 0.9969, 0.8317, 0.4756], ["Ga", 0.0017, 0.3363, 0.4755], ["N", 0.0, 0.5, 0.4638], ["N", 0.1667, 0.8333, 0.4638], ["N", 0.0, 0.0, 0.4638], ["N", 0.1667, 0.3333, 0.4638], ["N", 0.3333, 0.6667, 0.4638], ["N", 0.3333, 0.1667, 0.4638], ["N", 0.5, 0.5, 0.4638], ["N", 0.6667, 0.8333, 0.4638], ["N", 0.5, 0.0, 0.4638], ["N", 0.6667, 0.3333, 0.4638], ["N", 0.8333, 0.6667, 0.4638], ["N", 0.8333, 0.1667, 0.4638], ["Ga", 0.0, 0.5, 0.4272], ["Ga", 0.1667, 0.8333, 0.4272], ["Ga", 0.0, 0.0, 0.4272], ["Ga", 0.1667, 0.3333, 0.4272], ["Ga", 0.3333, 0.6667, 0.4272], ["Ga", 0.3333, 0.1667, 0.4272], ["Ga", 0.5, 0.5, 0.4272], ["Ga", 0.6667, 0.8333, 0.4272], ["Ga", 0.5, 0.0, 0.4272], ["Ga", 0.6667, 0.3333, 0.4272], ["Ga", 0.8333, 0.6667, 0.4272], ["Ga", 0.8333, 0.1667, 0.4272], ["N", 0.1667, 0.6667, 0.4153], ["N", 0.3333, 1.0, 0.4153], ["N", 0.1667, 0.1667, 0.4153], ["N", 0.3333, 0.5, 0.4153], ["N", 0.5, 0.8333, 0.4153], ["N", 0.5, 0.3333, 0.4153], ["N", 0.6667, 0.6667, 0.4153], ["N", 0.8333, 1.0, 0.4153], ["N", 0.6667, 0.1667, 0.4153], ["N", 0.8333, 0.5, 0.4153], ["N", 0.0, 0.8333, 0.4153], ["N", 1.0, 0.3333, 0.4153], ["Ga", 0.1667, 0.6667, 0.3787], ["Ga", 0.3333, 1.0, 0.3787], ["Ga", 0.1667, 0.1667, 0.3787], ["Ga", 0.3333, 0.5, 0.3787], ["Ga", 0.5, 0.8333, 0.3787], ["Ga", 0.5, 0.3333, 0.3787], ["Ga", 0.6667, 0.6667, 0.3787], ["Ga", 0.8333, 1.0, 0.3787], ["Ga", 0.6667, 0.1667, 0.3787], ["Ga", 0.8333, 0.5, 0.3787], ["Ga", 0.0, 0.8333, 0.3787], ["Ga", 1.0, 0.3333, 0.3787], ["N", 0.0, 0.5, 0.3667], ["N", 0.1667, 0.8333, 0.3667], ["N", 0.0, 0.0, 0.3667], ["N", 0.1667, 0.3333, 0.3667], ["N", 0.3333, 0.6667, 0.3667], ["N", 0.3333, 0.1667, 0.3667], ["N", 0.5, 0.5, 0.3667], ["N", 0.6667, 0.8333, 0.3667], ["N", 0.5, 0.0, 0.3667], ["N", 0.6667, 0.3333, 0.3667], ["N", 0.8333, 0.6667, 0.3667], ["N", 0.8333, 0.1667, 0.3667], ["Ga", 0.0, 0.5, 0.3302], ["Ga", 0.1667, 0.8333, 0.3302], ["Ga", 0.0, 0.0, 0.3302], ["Ga", 0.1667, 0.3333, 0.3302], ["Ga", 0.3333, 0.6667, 0.3302], ["Ga", 0.3333, 0.1667, 0.3302], ["Ga", 0.5, 0.5, 0.3302], ["Ga", 0.6667, 0.8333, 0.3302], ["Ga", 0.5, 0.0, 0.3302], ["Ga", 0.6667, 0.3333, 0.3302], ["Ga", 0.8333, 0.6667, 0.3302], ["Ga", 0.8333, 0.1667, 0.3302], ["N", 0.1667, 0.6667, 0.3182], ["N", 0.3333, 1.0, 0.3182], ["N", 0.1667, 0.1667, 0.3182], ["N", 0.3333, 0.5, 0.3182], ["N", 0.5, 0.8333, 0.3182], ["N", 0.5, 0.3333, 0.3182], ["N", 0.6667, 0.6667, 0.3182], ["N", 0.8333, 1.0, 0.3182], ["N", 0.6667, 0.1667, 0.3182], ["N", 0.8333, 0.5, 0.3182], ["N", 0.0, 0.8333, 0.3182], ["N", 1.0, 0.3333, 0.3182], ["H", 0.3333, 1.0, 0.2991], ["H", 0.1667, 0.1667, 0.2991], ["H", 0.3333, 0.5, 0.2991], ["H", 0.5, 0.8333, 0.2991], ["H", 0.6667, 0.6667, 0.2991], ["H", 0.6667, 0.1667, 0.2991], ["H", 0.8333, 0.5, 0.2991], ["H", 0.0, 0.8333, 0.2991], ["H", 1.0, 0.3333, 0.2991], ["Ga", 0.9978, 0.495, 0.9991], ["Ga", 0.1668, 0.8303, 0.9979], ["Ga", 0.9999, 0.0039, 1.0], ["Ga", 0.1727, 0.3366, 0.0001], ["Ga", 0.3305, 0.6695, 0.9972], ["Ga", 0.3323, 0.1622, 0.9974], ["Ga", 0.5003, 0.5027, 0.0018], ["Ga", 0.6667, 0.8294, 0.9991], ["Ga", 0.5093, 0.0084, 0.9972], ["Ga", 0.6672, 0.3359, 0.0092], ["Ga", 0.8365, 0.6668, 0.0012], ["Ga", 0.8392, 0.1675, 0.9989], ["N", 0.1632, 0.6638, 0.0114], ["N", 0.3371, 0.0, 0.0101], ["N", 0.1718, 0.1683, 0.0118], ["N", 0.3364, 0.5067, 0.0119], ["N", 0.5012, 0.8365, 0.0101], ["N", 0.4966, 0.332, 0.0122], ["N", 0.6679, 0.6655, 0.0127], ["N", 0.8292, 0.9977, 0.0121], ["N", 0.672, 0.1701, 0.0123], ["N", 0.8356, 0.5016, 0.0136], ["N", 0.0028, 0.8356, 0.0116], ["N", 0.0044, 0.3322, 0.012], ["Ga", 0.1669, 0.6667, 0.0477], ["Ga", 0.3338, 0.9998, 0.0472], ["Ga", 0.1674, 0.1668, 0.0481], ["Ga", 0.3328, 0.5017, 0.0483], ["Ga", 0.4998, 0.8333, 0.0472], ["Ga", 0.4963, 0.3325, 0.0495], ["Ga", 0.6671, 0.6674, 0.0488], ["Ga", 0.8327, 0.9993, 0.0482], ["Ga", 0.6672, 0.1635, 0.0492], ["Ga", 0.8368, 0.5029, 0.0499], ["Ga", 0.0017, 0.8346, 0.0481], ["Ga", 0.0006, 0.3331, 0.0482], ["N", 0.0, 0.5, 0.0605], ["N", 0.1667, 0.8333, 0.0605], ["N", 0.0, 0.0, 0.0605], ["N", 0.1667, 0.3333, 0.0605], ["N", 0.3333, 0.6667, 0.0605], ["N", 0.3333, 0.1667, 0.0605], ["N", 0.5, 0.5, 0.0605], ["N", 0.6667, 0.8333, 0.0605], ["N", 0.5, 0.0, 0.0605], ["N", 0.6667, 0.3333, 0.0605], ["N", 0.8333, 0.6667, 0.0605], ["N", 0.8333, 0.1667, 0.0605], ["Ga", 0.0, 0.5, 0.0971], ["Ga", 0.1667, 0.8333, 0.0971], ["Ga", 0.0, 0.0, 0.0971], ["Ga", 0.1667, 0.3333, 0.0971], ["Ga", 0.3333, 0.6667, 0.0971], ["Ga", 0.3333, 0.1667, 0.0971], ["Ga", 0.5, 0.5, 0.0971], ["Ga", 0.6667, 0.8333, 0.0971], ["Ga", 0.5, 0.0, 0.0971], ["Ga", 0.6667, 0.3333, 0.0971], ["Ga", 0.8333, 0.6667, 0.0971], ["Ga", 0.8333, 0.1667, 0.0971], ["N", 0.1667, 0.6667, 0.109], ["N", 0.3333, 1.0, 0.109], ["N", 0.1667, 0.1667, 0.109], ["N", 0.3333, 0.5, 0.109], ["N", 0.5, 0.8333, 0.109], ["N", 0.5, 0.3333, 0.109], ["N", 0.6667, 0.6667, 0.109], ["N", 0.8333, 1.0, 0.109], ["N", 0.6667, 0.1667, 0.109], ["N", 0.8333, 0.5, 0.109], ["N", 0.0, 0.8333, 0.109], ["N", 1.0, 0.3333, 0.109], ["Ga", 0.1667, 0.6667, 0.1456], ["Ga", 0.3333, 1.0, 0.1456], ["Ga", 0.1667, 0.1667, 0.1456], ["Ga", 0.3333, 0.5, 0.1456], ["Ga", 0.5, 0.8333, 0.1456], ["Ga", 0.5, 0.3333, 0.1456], ["Ga", 0.6667, 0.6667, 0.1456], ["Ga", 0.8333, 1.0, 0.1456], ["Ga", 0.6667, 0.1667, 0.1456], ["Ga", 0.8333, 0.5, 0.1456], ["Ga", 0.0, 0.8333, 0.1456], ["Ga", 1.0, 0.3333, 0.1456], ["N", 0.0, 0.5, 0.1576], ["N", 0.1667, 0.8333, 0.1576], ["N", 0.0, 0.0, 0.1576], ["N", 0.1667, 0.3333, 0.1576], ["N", 0.3333, 0.6667, 0.1576], ["N", 0.3333, 0.1667, 0.1576], ["N", 0.5, 0.5, 0.1576], ["N", 0.6667, 0.8333, 0.1576], ["N", 0.5, 0.0, 0.1576], ["N", 0.6667, 0.3333, 0.1576], ["N", 0.8333, 0.6667, 0.1576], ["N", 0.8333, 0.1667, 0.1576], ["Ga", 0.0, 0.5, 0.1941], ["Ga", 0.1667, 0.8333, 0.1941], ["Ga", 0.0, 0.0, 0.1941], ["Ga", 0.1667, 0.3333, 0.1941], ["Ga", 0.3333, 0.6667, 0.1941], ["Ga", 0.3333, 0.1667, 0.1941], ["Ga", 0.5, 0.5, 0.1941], ["Ga", 0.6667, 0.8333, 0.1941], ["Ga", 0.5, 0.0, 0.1941], ["Ga", 0.6667, 0.3333, 0.1941], ["Ga", 0.8333, 0.6667, 0.1941], ["Ga", 0.8333, 0.1667, 0.1941], ["N", 0.1667, 0.6667, 0.2061], ["N", 0.3333, 1.0, 0.2061], ["N", 0.1667, 0.1667, 0.2061], ["N", 0.3333, 0.5, 0.2061], ["N", 0.5, 0.8333, 0.2061], ["N", 0.5, 0.3333, 0.2061], ["N", 0.6667, 0.6667, 0.2061], ["N", 0.8333, 1.0, 0.2061], ["N", 0.6667, 0.1667, 0.2061], ["N", 0.8333, 0.5, 0.2061], ["N", 0.0, 0.8333, 0.2061], ["N", 1.0, 0.3333, 0.2061], ["H", 0.3333, 1.0, 0.2251], ["H", 0.1667, 0.1667, 0.2251], ["H", 0.3333, 0.5, 0.2251], ["H", 0.5, 0.8333, 0.2251], ["H", 0.6667, 0.6667, 0.2251], ["H", 0.6667, 0.1667, 0.2251], ["H", 0.8333, 0.5, 0.2251], ["H", 0.0, 0.8333, 0.2251], ["H", 1.0, 0.3333, 0.2251], ["Ca", 0.5113, 0.539, 0.5784], ["Ca", 0.5511, 0.0808, 0.786], ["Ca", 0.734, 0.9533, 0.6289], ["O", 0.6998, 0.142, 0.8554], ["O", 0.2727, 0.8996, 0.9068], ["O", 0.619, 0.0728, 0.6087], ["O", 0.124, 0.0464, 0.7576], ["O", 0.7834, 0.805, 0.7614], ["O", 0.852, 0.8441, 0.6491], ["Ca", 0.344, 0.7567, 0.8869], ["O", 0.2903, 0.7307, 0.6046], ["Ca", 0.0864, 0.289, 0.6279], ["O", 0.226, 0.5411, 0.6572], ["Al", 0.3522, 0.3426, 0.9541], ["O", 0.5184, 0.5003, 0.6549], ["O", 0.2096, 0.3514, 0.9661], ["Ca", 0.7498, 0.3046, 0.9513], ["Ca", 0.8366, 0.8366, 0.5821], ["Ca", 0.089, 0.6105, 0.9398], ["O", 0.3559, 0.1929, 0.9628], ["O", 0.1983, 0.8393, 0.6582], ["Ca", 0.4866, 0.1179, 0.8533], ["O", 0.6232, 0.0436, 0.7486], ["O", 0.0735, 0.881, 0.8659], ["Ca", 0.5247, 0.4414, 0.8888], ["Ca", 0.307, 0.0773, 0.6787], ["Ca", 0.5965, 0.4002, 0.6943], ["O", 0.1928, 0.177, 0.65], ["O", 0.1965, 0.5549, 0.9097], ["Ca", 0.0192, 0.1917, 0.9439], ["O", 0.056, 0.2664, 0.6943], ["O", 0.6844, 0.6239, 0.9225], ["O", 0.2757, 0.0313, 0.6042], ["Ca", 0.9941, 0.8515, 0.9475], ["Ca", 0.874, 0.7577, 0.8453], ["O", 0.9103, 0.5302, 0.664], ["O", 0.428, 0.9616, 0.5578], ["Ca", 0.0741, 0.9319, 0.6316], ["O", 0.0953, 0.2935, 0.5587], ["O", 0.9485, 0.4628, 0.9666], ["Al", 0.5376, 0.1036, 0.729], ["O", 0.7192, 0.2999, 0.5589], ["Ca", 0.4186, 0.2951, 0.6312], ["O", 0.8555, 0.1054, 0.9124], ["Ca", 0.9645, 0.0482, 0.6765], ["Ca", 0.3229, 0.1335, 0.9152], ["O", 0.5132, 0.8345, 0.6568], ["Ca", 0.8692, 0.1374, 0.8355], ["O", 0.6591, 0.2324, 0.707], ["O", 0.78, 0.4117, 0.9131], ["Ca", 0.1556, 0.1817, 0.7226], ["Ca", 0.9812, 0.7204, 0.6893], ["Ca", 0.9716, 0.8048, 0.7726], ["Ca", 0.1864, 0.5116, 0.5802], ["Ca", 0.8379, 0.261, 0.8879], ["O", 0.7019, 0.0246, 0.8043], ["Ca", 0.9709, 0.0476, 0.8835], ["O", 0.7791, 0.1809, 0.6525], ["O", 0.9694, 0.7117, 0.6087], ["O", 0.3136, 0.6774, 0.9634], ["Al", 0.8088, 0.5808, 0.906], ["Ca", 0.8955, 0.3412, 0.6844], ["O", 0.3432, 0.3587, 0.9216], ["Al", 0.6597, 0.2079, 0.6329], ["O", 0.6593, 0.7879, 0.9648], ["O", 0.5464, 0.048, 0.9634], ["O", 0.5059, 0.4971, 0.9655], ["Al", 0.6695, 0.6406, 0.9549], ["O", 0.7882, 0.9069, 0.8566], ["O", 0.0198, 0.7464, 0.7318], ["O", 0.9822, 0.7091, 0.9128], ["O", 0.3817, 0.2465, 0.5583], ["Ca", 0.6516, 0.7599, 0.8908], ["Ca", 0.7723, 0.5877, 0.6398], ["Ca", 0.5067, 0.1612, 0.5804], ["O", 0.4172, 0.2235, 0.8792], ["O", 0.0427, 0.9608, 0.5588], ["Ca", 0.2153, 0.9409, 0.7317], ["O", 0.0916, 0.983, 0.6998], ["Ca", 0.4158, 0.6201, 0.6309], ["O", 0.3882, 0.8739, 0.8504], ["Ca", 0.1695, 0.8212, 0.5813], ["O", 0.396, 0.6347, 0.5569], ["Ca", 0.0832, 0.604, 0.6339], ["O", 0.4104, 0.9694, 0.7067], ["O", 0.0226, 0.2553, 0.8662], ["O", 0.5152, 0.8222, 0.9163], ["O", 0.7603, 0.9331, 0.697], ["O", 0.4319, 0.1243, 0.7522], ["O", 0.0882, 0.0005, 0.9128], ["Ca", 0.8529, 0.4968, 0.5845], ["Ca", 0.594, 0.907, 0.8397], ["Ca", 0.3075, 0.1527, 0.781], ["O", 0.3621, 0.2792, 0.702], ["Ca", 0.2255, 0.4109, 0.8858], ["O", 0.3163, 0.408, 0.6051], ["Ca", 0.5092, 0.8415, 0.5803], ["O", 0.6656, 0.3572, 0.6167], ["O", 0.0483, 0.587, 0.5582], ["Ca", 0.3891, 0.6014, 0.9328], ["Ca", 0.1804, 0.1639, 0.581], ["O", 0.4437, 0.5913, 0.8791], ["O", 0.7505, 0.602, 0.8764], ["Ca", 0.3661, 0.8821, 0.9439], ["O", 0.754, 0.6229, 0.5601], ["Al", 0.1058, 0.8657, 0.8971], ["Ca", 0.7569, 0.9782, 0.7669], ["Ca", 0.2071, 0.8878, 0.8326], ["Ca", 0.2744, 0.3781, 0.6762], ["O", 0.7468, 0.6321, 0.6961], ["Ca", 0.6285, 0.0298, 0.6844], ["O", 0.992, 0.0194, 0.9667], ["O", 0.1611, 0.8237, 0.9638], ["Ca", 0.8694, 0.1967, 0.5813], ["O", 0.0103, 0.788, 0.8121], ["O", 0.5004, 0.1498, 0.6507], ["O", 0.8184, 0.6495, 0.9672], ["O", 0.9467, 0.0797, 0.6062], ["O", 0.7146, 0.9183, 0.5579], ["O", 0.6116, 0.7353, 0.6037], ["Ca", 0.3149, 0.7539, 0.6795], ["Ca", 0.8423, 0.8136, 0.7231], ["Ca", 0.3856, 0.9351, 0.6296], ["Ca", 0.6909, 0.9755, 0.9423], ["Ca", 0.6566, 0.7365, 0.6741], ["O", 0.9929, 0.3986, 0.6049], ["O", 0.8358, 0.1705, 0.965], ["O", 0.3887, 0.0844, 0.812]]}, "structure_after_r2scan": {"lattice_angstrom": [[9.567, 5.524, 0.0], [-9.567, 5.524, 0.0], [0.0, 0.0, 53.516]], "sites_fractional": [["Ga", 0.0046, 0.5142, 0.5264], ["Ga", 0.1667, 0.8329, 0.5184], ["Ga", 0.0067, 0.9927, 0.5267], ["Ga", 0.1517, 0.3224, 0.5263], ["Ga", 0.3437, 0.6616, 0.5254], ["Ga", 0.339, 0.1796, 0.5263], ["Ga", 0.4997, 0.4986, 0.518], ["Ga", 0.6719, 0.8474, 0.5263], ["Ga", 0.4872, 0.9917, 0.5256], ["Ga", 0.6767, 0.3284, 0.5269], ["Ga", 0.8176, 0.6554, 0.5277], ["Ga", 0.833, 0.1655, 0.5185], ["N", 0.1784, 0.6697, 0.5122], ["N", 0.3297, 0.0072, 0.512], ["N", 0.1661, 0.1647, 0.5132], ["N", 0.3249, 0.4872, 0.512], ["N", 0.5009, 0.8335, 0.5125], ["N", 0.5119, 0.336, 0.5123], ["N", 0.6638, 0.6737, 0.5126], ["N", 0.8448, 0.0031, 0.5121], ["N", 0.6597, 0.1565, 0.5122], ["N", 0.8329, 0.5, 0.5133], ["N", 0.9912, 0.8202, 0.5126], ["N", 0.9963, 0.3409, 0.5124], ["Ga", 0.1682, 0.6654, 0.4756], ["Ga", 0.3344, 0.0027, 0.4755], ["Ga", 0.1665, 0.1663, 0.4768], ["Ga", 0.3303, 0.4981, 0.4755], ["Ga", 0.5003, 0.8335, 0.4764], ["Ga", 0.5017, 0.3317, 0.4756], ["Ga", 0.6685, 0.6698, 0.4758], ["Ga", 0.8351, 0.9989, 0.4756], ["Ga", 0.6641, 0.1655, 0.4756], ["Ga", 0.8331, 0.5002, 0.4769], ["Ga", 0.9967, 0.8315, 0.4759], ["Ga", 0.0012, 0.3362, 0.4757], ["N", 0.0, 0.5, 0.4638], ["N", 0.1667, 0.8333, 0.4638], ["N", 0.0, 0.0, 0.4638], ["N", 0.1667, 0.3333, 0.4638], ["N", 0.3333, 0.6667, 0.4638], ["N", 0.3333, 0.1667, 0.4638], ["N", 0.5, 0.5, 0.4638], ["N", 0.6667, 0.8333, 0.4638], ["N", 0.5, 0.0, 0.4638], ["N", 0.6667, 0.3333, 0.4638], ["N", 0.8333, 0.6667, 0.4638], ["N", 0.8333, 0.1667, 0.4638], ["Ga", 0.0, 0.5, 0.4272], ["Ga", 0.1667, 0.8333, 0.4272], ["Ga", 0.0, 0.0, 0.4272], ["Ga", 0.1667, 0.3333, 0.4272], ["Ga", 0.3333, 0.6667, 0.4272], ["Ga", 0.3333, 0.1667, 0.4272], ["Ga", 0.5, 0.5, 0.4272], ["Ga", 0.6667, 0.8333, 0.4272], ["Ga", 0.5, 0.0, 0.4272], ["Ga", 0.6667, 0.3333, 0.4272], ["Ga", 0.8333, 0.6667, 0.4272], ["Ga", 0.8333, 0.1667, 0.4272], ["N", 0.1667, 0.6667, 0.4153], ["N", 0.3333, 1.0, 0.4153], ["N", 0.1667, 0.1667, 0.4153], ["N", 0.3333, 0.5, 0.4153], ["N", 0.5, 0.8333, 0.4153], ["N", 0.5, 0.3333, 0.4153], ["N", 0.6667, 0.6667, 0.4153], ["N", 0.8333, 1.0, 0.4153], ["N", 0.6667, 0.1667, 0.4153], ["N", 0.8333, 0.5, 0.4153], ["N", 0.0, 0.8333, 0.4153], ["N", 1.0, 0.3333, 0.4153], ["Ga", 0.1667, 0.6667, 0.3787], ["Ga", 0.3333, 1.0, 0.3787], ["Ga", 0.1667, 0.1667, 0.3787], ["Ga", 0.3333, 0.5, 0.3787], ["Ga", 0.5, 0.8333, 0.3787], ["Ga", 0.5, 0.3333, 0.3787], ["Ga", 0.6667, 0.6667, 0.3787], ["Ga", 0.8333, 1.0, 0.3787], ["Ga", 0.6667, 0.1667, 0.3787], ["Ga", 0.8333, 0.5, 0.3787], ["Ga", 0.0, 0.8333, 0.3787], ["Ga", 1.0, 0.3333, 0.3787], ["N", 0.0, 0.5, 0.3667], ["N", 0.1667, 0.8333, 0.3667], ["N", 0.0, 0.0, 0.3667], ["N", 0.1667, 0.3333, 0.3667], ["N", 0.3333, 0.6667, 0.3667], ["N", 0.3333, 0.1667, 0.3667], ["N", 0.5, 0.5, 0.3667], ["N", 0.6667, 0.8333, 0.3667], ["N", 0.5, 0.0, 0.3667], ["N", 0.6667, 0.3333, 0.3667], ["N", 0.8333, 0.6667, 0.3667], ["N", 0.8333, 0.1667, 0.3667], ["Ga", 0.0, 0.5, 0.3302], ["Ga", 0.1667, 0.8333, 0.3302], ["Ga", 0.0, 0.0, 0.3302], ["Ga", 0.1667, 0.3333, 0.3302], ["Ga", 0.3333, 0.6667, 0.3302], ["Ga", 0.3333, 0.1667, 0.3302], ["Ga", 0.5, 0.5, 0.3302], ["Ga", 0.6667, 0.8333, 0.3302], ["Ga", 0.5, 0.0, 0.3302], ["Ga", 0.6667, 0.3333, 0.3302], ["Ga", 0.8333, 0.6667, 0.3302], ["Ga", 0.8333, 0.1667, 0.3302], ["N", 0.1667, 0.6667, 0.3182], ["N", 0.3333, 1.0, 0.3182], ["N", 0.1667, 0.1667, 0.3182], ["N", 0.3333, 0.5, 0.3182], ["N", 0.5, 0.8333, 0.3182], ["N", 0.5, 0.3333, 0.3182], ["N", 0.6667, 0.6667, 0.3182], ["N", 0.8333, 1.0, 0.3182], ["N", 0.6667, 0.1667, 0.3182], ["N", 0.8333, 0.5, 0.3182], ["N", 0.0, 0.8333, 0.3182], ["N", 1.0, 0.3333, 0.3182], ["H", 0.3333, 1.0, 0.2991], ["H", 0.1667, 0.1667, 0.2991], ["H", 0.3333, 0.5, 0.2991], ["H", 0.5, 0.8333, 0.2991], ["H", 0.6667, 0.6667, 0.2991], ["H", 0.6667, 0.1667, 0.2991], ["H", 0.8333, 0.5, 0.2991], ["H", 0.0, 0.8333, 0.2991], ["H", 1.0, 0.3333, 0.2991], ["Ga", 0.9967, 0.4948, 0.9991], ["Ga", 0.1644, 0.8297, 0.9981], ["Ga", 0.9993, 0.0043, 0.0003], ["Ga", 0.1709, 0.3363, 0.0], ["Ga", 0.3292, 0.6696, 0.9974], ["Ga", 0.3313, 0.1628, 0.9974], ["Ga", 0.4987, 0.5027, 0.0018], ["Ga", 0.6659, 0.8298, 0.9992], ["Ga", 0.5073, 0.0078, 0.9974], ["Ga", 0.6669, 0.3363, 0.0088], ["Ga", 0.8345, 0.6665, 0.0011], ["Ga", 0.838, 0.167, 0.999], ["N", 0.1621, 0.6637, 0.0115], ["N", 0.3354, 0.0001, 0.0101], ["N", 0.1714, 0.169, 0.012], ["N", 0.3349, 0.5064, 0.0119], ["N", 0.5005, 0.8365, 0.0103], ["N", 0.4961, 0.3323, 0.012], ["N", 0.6663, 0.6654, 0.0128], ["N", 0.8285, 0.9976, 0.0122], ["N", 0.6709, 0.1701, 0.0123], ["N", 0.835, 0.5023, 0.0136], ["N", 0.0009, 0.8351, 0.0117], ["N", 0.0031, 0.3321, 0.012], ["Ga", 0.1665, 0.6666, 0.0477], ["Ga", 0.3334, 0.9998, 0.0471], ["Ga", 0.1673, 0.167, 0.0481], ["Ga", 0.3325, 0.5016, 0.0482], ["Ga", 0.4996, 0.8333, 0.0472], ["Ga", 0.4962, 0.3326, 0.0492], ["Ga", 0.667, 0.6674, 0.0488], ["Ga", 0.8325, 0.9993, 0.0482], ["Ga", 0.6671, 0.1636, 0.049], ["Ga", 0.8366, 0.503, 0.0498], ["Ga", 0.0013, 0.8344, 0.048], ["Ga", 0.0006, 0.3332, 0.0481], ["N", 0.0, 0.5, 0.0605], ["N", 0.1667, 0.8333, 0.0605], ["N", 0.0, 0.0, 0.0605], ["N", 0.1667, 0.3333, 0.0605], ["N", 0.3333, 0.6667, 0.0605], ["N", 0.3333, 0.1667, 0.0605], ["N", 0.5, 0.5, 0.0605], ["N", 0.6667, 0.8333, 0.0605], ["N", 0.5, 0.0, 0.0605], ["N", 0.6667, 0.3333, 0.0605], ["N", 0.8333, 0.6667, 0.0605], ["N", 0.8333, 0.1667, 0.0605], ["Ga", 0.0, 0.5, 0.0971], ["Ga", 0.1667, 0.8333, 0.0971], ["Ga", 0.0, 0.0, 0.0971], ["Ga", 0.1667, 0.3333, 0.0971], ["Ga", 0.3333, 0.6667, 0.0971], ["Ga", 0.3333, 0.1667, 0.0971], ["Ga", 0.5, 0.5, 0.0971], ["Ga", 0.6667, 0.8333, 0.0971], ["Ga", 0.5, 0.0, 0.0971], ["Ga", 0.6667, 0.3333, 0.0971], ["Ga", 0.8333, 0.6667, 0.0971], ["Ga", 0.8333, 0.1667, 0.0971], ["N", 0.1667, 0.6667, 0.109], ["N", 0.3333, 1.0, 0.109], ["N", 0.1667, 0.1667, 0.109], ["N", 0.3333, 0.5, 0.109], ["N", 0.5, 0.8333, 0.109], ["N", 0.5, 0.3333, 0.109], ["N", 0.6667, 0.6667, 0.109], ["N", 0.8333, 1.0, 0.109], ["N", 0.6667, 0.1667, 0.109], ["N", 0.8333, 0.5, 0.109], ["N", 0.0, 0.8333, 0.109], ["N", 1.0, 0.3333, 0.109], ["Ga", 0.1667, 0.6667, 0.1456], ["Ga", 0.3333, 1.0, 0.1456], ["Ga", 0.1667, 0.1667, 0.1456], ["Ga", 0.3333, 0.5, 0.1456], ["Ga", 0.5, 0.8333, 0.1456], ["Ga", 0.5, 0.3333, 0.1456], ["Ga", 0.6667, 0.6667, 0.1456], ["Ga", 0.8333, 1.0, 0.1456], ["Ga", 0.6667, 0.1667, 0.1456], ["Ga", 0.8333, 0.5, 0.1456], ["Ga", 0.0, 0.8333, 0.1456], ["Ga", 1.0, 0.3333, 0.1456], ["N", 0.0, 0.5, 0.1576], ["N", 0.1667, 0.8333, 0.1576], ["N", 0.0, 0.0, 0.1576], ["N", 0.1667, 0.3333, 0.1576], ["N", 0.3333, 0.6667, 0.1576], ["N", 0.3333, 0.1667, 0.1576], ["N", 0.5, 0.5, 0.1576], ["N", 0.6667, 0.8333, 0.1576], ["N", 0.5, 0.0, 0.1576], ["N", 0.6667, 0.3333, 0.1576], ["N", 0.8333, 0.6667, 0.1576], ["N", 0.8333, 0.1667, 0.1576], ["Ga", 0.0, 0.5, 0.1941], ["Ga", 0.1667, 0.8333, 0.1941], ["Ga", 0.0, 0.0, 0.1941], ["Ga", 0.1667, 0.3333, 0.1941], ["Ga", 0.3333, 0.6667, 0.1941], ["Ga", 0.3333, 0.1667, 0.1941], ["Ga", 0.5, 0.5, 0.1941], ["Ga", 0.6667, 0.8333, 0.1941], ["Ga", 0.5, 0.0, 0.1941], ["Ga", 0.6667, 0.3333, 0.1941], ["Ga", 0.8333, 0.6667, 0.1941], ["Ga", 0.8333, 0.1667, 0.1941], ["N", 0.1667, 0.6667, 0.2061], ["N", 0.3333, 1.0, 0.2061], ["N", 0.1667, 0.1667, 0.2061], ["N", 0.3333, 0.5, 0.2061], ["N", 0.5, 0.8333, 0.2061], ["N", 0.5, 0.3333, 0.2061], ["N", 0.6667, 0.6667, 0.2061], ["N", 0.8333, 1.0, 0.2061], ["N", 0.6667, 0.1667, 0.2061], ["N", 0.8333, 0.5, 0.2061], ["N", 0.0, 0.8333, 0.2061], ["N", 1.0, 0.3333, 0.2061], ["H", 0.3333, 1.0, 0.2251], ["H", 0.1667, 0.1667, 0.2251], ["H", 0.3333, 0.5, 0.2251], ["H", 0.5, 0.8333, 0.2251], ["H", 0.6667, 0.6667, 0.2251], ["H", 0.6667, 0.1667, 0.2251], ["H", 0.8333, 0.5, 0.2251], ["H", 0.0, 0.8333, 0.2251], ["H", 1.0, 0.3333, 0.2251], ["Ca", 0.4965, 0.5316, 0.5792], ["Ca", 0.5328, 0.0747, 0.7853], ["Ca", 0.7172, 0.9454, 0.6293], ["O", 0.6879, 0.1414, 0.8553], ["O", 0.2601, 0.8999, 0.9072], ["O", 0.6041, 0.0657, 0.6087], ["O", 0.109, 0.0436, 0.7583], ["O", 0.7659, 0.7976, 0.762], ["O", 0.8351, 0.8371, 0.6494], ["Ca", 0.3338, 0.7606, 0.8869], ["O", 0.2762, 0.7247, 0.6048], ["Ca", 0.0714, 0.2814, 0.628], ["O", 0.2111, 0.5363, 0.6576], ["Al", 0.3475, 0.3436, 0.9539], ["O", 0.5004, 0.493, 0.6552], ["O", 0.2033, 0.3488, 0.966], ["Ca", 0.7499, 0.3001, 0.9506], ["Ca", 0.8248, 0.8315, 0.5825], ["Ca", 0.0738, 0.6092, 0.9389], ["O", 0.3539, 0.1953, 0.9628], ["O", 0.1819, 0.8334, 0.658], ["Ca", 0.4771, 0.1214, 0.8523], ["O", 0.6005, 0.0315, 0.7484], ["O", 0.0612, 0.8857, 0.866], ["Ca", 0.5134, 0.4427, 0.8882], ["Ca", 0.2899, 0.0698, 0.6789], ["Ca", 0.5782, 0.3921, 0.6951], ["O", 0.1765, 0.1696, 0.6502], ["O", 0.1888, 0.5591, 0.9099], ["Ca", 0.0153, 0.1854, 0.9433], ["O", 0.0382, 0.2588, 0.6944], ["O", 0.675, 0.624, 0.9224], ["O", 0.2616, 0.0267, 0.6042], ["Ca", 0.9888, 0.8515, 0.9475], ["Ca", 0.8608, 0.7578, 0.8453], ["O", 0.8958, 0.5245, 0.6643], ["O", 0.4227, 0.9605, 0.5576], ["Ca", 0.0582, 0.9269, 0.6319], ["O", 0.0867, 0.2895, 0.5586], ["O", 0.9439, 0.4611, 0.9669], ["Al", 0.5176, 0.0945, 0.7287], ["O", 0.7113, 0.295, 0.5591], ["Ca", 0.4027, 0.2879, 0.6315], ["O", 0.846, 0.1068, 0.9125], ["Ca", 0.9458, 0.0398, 0.6769], ["Ca", 0.3163, 0.1347, 0.915], ["O", 0.4972, 0.828, 0.6567], ["Ca", 0.8553, 0.1409, 0.8347], ["O", 0.6398, 0.2237, 0.7071], ["O", 0.78, 0.4163, 0.9135], ["Ca", 0.1368, 0.1744, 0.7227], ["Ca", 0.9647, 0.7137, 0.6899], ["Ca", 0.9556, 0.8019, 0.7735], ["Ca", 0.1736, 0.5065, 0.5805], ["Ca", 0.8259, 0.2604, 0.8876], ["O", 0.6875, 0.0244, 0.804], ["Ca", 0.9598, 0.0482, 0.8828], ["O", 0.7619, 0.1727, 0.6526], ["O", 0.9543, 0.7056, 0.609], ["O", 0.3112, 0.6798, 0.9638], ["Al", 0.7993, 0.5816, 0.9057], ["Ca", 0.878, 0.3333, 0.6843], ["O", 0.3358, 0.3599, 0.9215], ["Al", 0.6435, 0.2003, 0.633], ["O", 0.6583, 0.7899, 0.9649], ["O", 0.541, 0.0458, 0.9636], ["O", 0.5005, 0.4984, 0.9656], ["Al", 0.6643, 0.6409, 0.9548], ["O", 0.7739, 0.9065, 0.8567], ["O", 0.0006, 0.7395, 0.7328], ["O", 0.9715, 0.7128, 0.9126], ["O", 0.3737, 0.2442, 0.5586], ["Ca", 0.64, 0.7602, 0.8906], ["Ca", 0.7572, 0.5817, 0.6405], ["Ca", 0.4977, 0.1584, 0.5806], ["O", 0.4153, 0.2248, 0.8796], ["O", 0.0331, 0.9558, 0.5591], ["Ca", 0.1965, 0.9339, 0.7323], ["O", 0.0734, 0.9752, 0.7003], ["Ca", 0.4006, 0.6143, 0.6313], ["O", 0.3767, 0.8766, 0.8504], ["Ca", 0.1527, 0.815, 0.5819], ["O", 0.3847, 0.6302, 0.5574], ["Ca", 0.0679, 0.5978, 0.6344], ["O", 0.3902, 0.9609, 0.7067], ["O", 0.0104, 0.2562, 0.8658], ["O", 0.5047, 0.8219, 0.9165], ["O", 0.7425, 0.9247, 0.6973], ["O", 0.4147, 0.1189, 0.752], ["O", 0.0791, 0.0054, 0.913], ["Ca", 0.8404, 0.4916, 0.5846], ["Ca", 0.5813, 0.9065, 0.8395], ["Ca", 0.2968, 0.157, 0.7804], ["O", 0.343, 0.2715, 0.7021], ["Ca", 0.2119, 0.4137, 0.8857], ["O", 0.3006, 0.4011, 0.6052], ["Ca", 0.4972, 0.8368, 0.5804], ["O", 0.6507, 0.3493, 0.6166], ["O", 0.0387, 0.5836, 0.5584], ["Ca", 0.3798, 0.6005, 0.9327], ["Ca", 0.1699, 0.1596, 0.5811], ["O", 0.4309, 0.5919, 0.8789], ["O", 0.7393, 0.6012, 0.8763], ["Ca", 0.3578, 0.8806, 0.944], ["O", 0.7474, 0.6192, 0.56], ["Al", 0.0952, 0.8698, 0.8971], ["Ca", 0.7367, 0.9703, 0.7666], ["Ca", 0.1942, 0.8892, 0.8324], ["Ca", 0.2567, 0.3707, 0.6763], ["O", 0.7304, 0.6241, 0.6961], ["Ca", 0.6115, 0.0228, 0.6846], ["O", 0.9932, 0.0195, 0.9672], ["O", 0.1539, 0.8215, 0.964], ["Ca", 0.8528, 0.1886, 0.5819], ["O", 0.9959, 0.7848, 0.8127], ["O", 0.4842, 0.1424, 0.6507], ["O", 0.813, 0.6491, 0.9671], ["O", 0.9324, 0.0709, 0.6062], ["O", 0.7053, 0.9147, 0.5582], ["O", 0.5973, 0.7291, 0.6038], ["Ca", 0.2992, 0.7494, 0.6795], ["Ca", 0.8247, 0.8044, 0.7236], ["Ca", 0.3701, 0.9289, 0.6295], ["Ca", 0.6825, 0.9737, 0.9421], ["Ca", 0.6391, 0.7285, 0.6747], ["O", 0.9786, 0.3921, 0.6049], ["O", 0.8334, 0.1661, 0.9653], ["O", 0.3738, 0.0845, 0.8114]]}, "definitions": "The barrier for holes is the channel's valence edge less the insulator's, and that for electrons is the insulator's conduction edge less the channel's. By our own rule, the glass's valence edge passes over one filled level for every 20 anions, which in oxides usually puts it 0.2 to 0.7 eV under the highest, and with nitrogen can put it further. Its conduction edge passes over up to as many empty levels that are spread over fewer than ten atoms.", "run_times": ["r²SCAN and HSE06 on the channel's crystal (4 atoms): 11 s on 16 vCPUs (Intel Xeon).", "melt, quench and vibrations of the glass with PET-MAD, 6 runs (113 atoms): 914 to 3,038 s each on 4 vCPUs (AMD EPYC, Intel Xeon).", "r²SCAN relaxation of the glass in the DFT code, 6 runs (113 atoms): 83 to 1,224 s each on 16 vCPUs (AMD EPYC, Intel Xeon).", "levels of the glass in the DFT code, once with HSE06 and twice with dielectric-dependent PBE0, 6 runs (113 atoms): 298 to 519 s each on 16 vCPUs (AMD EPYC, Intel Xeon).", "melt and quench of the insulator on the channel with PET-MAD, 10 runs (296 atoms): 811 to 6,843 s each on 16 vCPUs (AMD EPYC, Intel Xeon).", "r²SCAN relaxation of the stack in the DFT code, 10 runs (386 atoms): 426 to 1,309 s each on 16 vCPUs (AMD EPYC, Intel Xeon)."]}